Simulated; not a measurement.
{"formula": "BaNi(PO4)2", "space_group": "C2/m", "property": "orbital make-up of the electronic states", "method": {"name": "r²SCAN+U (U = 2.4 eV on Ni), with Löwdin's projections of the states", "program": "our DFT code", "known_error": "In our tests on eleven compounds of Cr to Ni, VASP's U, which acts on other orbitals than our DFT code's, gave the d states 1 to 9 points more of the valence edge, in one made the lowest empty state another band's, and moved the d states' centre up by up to 0.4 eV and the anion's p down by up to 0.6 in the five where those were compared, while another choice of orbitals often changes a share by 10 to 60% of itself."}, "notes": ["Our DFT code projects the states on free atoms' orbitals, made orthogonal by Löwdin's method, and our own script averages over energy, so counts and shares are approximate.", "A shell's centre is the mean energy of the middle 80% of its filled states, over all its element's atoms, and its marks are the means around their 10% and 90% points. Its count includes its share of the bonds, so a formally empty shell has one too.", "What a shell has below the lowest energy that is counted, as in the 2s bands of N, O and F, is left out, so its count can be short.", "Energies are from the valence-band top, and states are counted down to −12 eV, or −17 for Ba 5p. A shell may have gaps between its marks, so its centre is a mean and needn't be a level. Weight in a distant band can pull a mark far out, and the centre too.", "The U lowers the filled states of the shell that it acts on and raises the empty ones, so these figures depend on its size.", "The shares of the highest filled and the lowest empty state are means over any states that are degenerate with them. Those within 0.3 eV can differ, since a flatter band nearby can outweigh that state.", "The rest of the states lies in shells that aren't named, such as most elements' outer s, or in no orbital, as between the atoms. Most metals' empty p shells aren't projected on, so their neighbours' counts and shares take in part of that weight.", "The empty d shell of Ba is projected on for the shares, and not for the counts.", "The d shell of Ba is wide enough to take in part of the neighbours' states, so its weight in the filled states can be too high.", "These states are calculated without spin–orbit coupling, which would split Ba 5p.", "The remaining notes are on the crystal's structure and ground state.", "In a compound of low-spin Fe, Co or Ni without moments, the gap in r²SCAN+U can be too wide as well as too narrow."], "caution": "The crystal's structure or ground state is in some doubt; see the notes after the results.", "structure": {"cell": {"a": 7.827, "b": 5.102, "c": 7.645, "beta": 95.51}, "sites": [["Ba", "2a", 0, 0, 0], ["Ni", "2c", 0, 0, 0.5], ["P", "4i", 0.3724, 0, 0.688], ["O", "4i", 0.2349, 0, 0.5337], ["O", "4i", 0.3196, 0, 0.874], ["O", "8j", 0.0106, 0.2527, 0.3233]], "relaxed_in": "r²SCAN+U (U = 2.4 eV on Ni)", "starting_structure": "a calculated one from the Alexandria database"}, "values": {"filled_shells": {"Ba 5p": {"electrons_per_atom": 6.0, "centre_eV": -10.22, "lower_mark_eV": -10.3, "upper_mark_eV": -8.9}, "Ni 3d": {"electrons_per_atom": 7.9, "centre_eV": -4.15, "lower_mark_eV": -6.3, "upper_mark_eV": -1.8}, "P 3p": {"electrons_per_atom": 1.0, "centre_eV": -5.0, "lower_mark_eV": -6.8, "upper_mark_eV": -2.5}, "O 2p": {"electrons_per_atom": 5.0, "centre_eV": -2.89, "lower_mark_eV": -6.8, "upper_mark_eV": -0.5}}, "shares_within_0.3_eV_of_the_valence_band_top_percent": {"O 2p": 93, "Ni 3d": 5, "the rest": 1}, "shares_within_0.3_eV_of_the_conduction_band_bottom_percent": {"Ni 3d": 50, "O 2p": 41, "P 3p": 2, "Ba 5d": 1, "the rest": 7}, "shares_of_the_highest_filled_state_percent": {"O 2p": 86, "Ni 3d": 11, "P 3p": 1, "the rest": 2}, "shares_of_the_lowest_empty_state_percent": {"Ni 3d": 51, "O 2p": 39, "P 3p": 2, "Ba 5d": 2, "the rest": 7}}, "ground_state": {"method": "r²SCAN+U", "program": "our DFT code", "energy_above_hull_meV_per_atom": 127, "magnetic_order": "none", "kind_of_order_is_decided_in_this_method": false}, "notes_on_the_results": {"notes": ["The highest energy at which Ba 5p holds most of the states is −10.12 eV, and the next band begins 0.95 eV above that.", "The remaining notes are on the crystal's structure and ground state.", "A rougher run with a net moment of 2 μB held in the primitive cell lay 41 meV per atom lower, so a state with moments probably lies lower."]}, "run_times": {"this_property": ["Our DFT code, r²SCAN+U single point with density of states, 2 runs (12 atoms, 196 k-points, 1,352-point k-mesh for the density of states): 23 to 26 s each on 16 vCPUs (AMD EPYC).", "Of these, the runs added for the analysis of the shells (methods run: r²SCAN+U) used 6.9 vCPU-minutes.", "Of these, the runs added for the analysis of the band edges (methods run: r²SCAN+U) used 6.1 vCPU-minutes.", "A calculation may also rest on runs that weren't added for it."]}}